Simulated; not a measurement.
{"formula": "Ce4TiO4S4", "space_group": "C2/m", "property": "magnetic ground state among collinear orders", "method": {"name": "r²SCAN", "program": "dft", "known_error": "On compounds of Ce, Yb and the actinides in our tests, it told rightly whether a magnet has a net moment or is an antiferromagnet in 29 of 41, and gave moments to 30 of 43 that have no magnetic order. Its competing phases and elements may have used any of our builds. Put on one zero, their energies agreed within 0.13 meV per atom in nine of ten, but about one magnetic run in fifty ended in another state."}, "notes": ["The moments are spins alone, and a site's is that within a sphere whose radius is about 0.4 of its atom's shortest bond.", "A label such as Ce1 counts that element's sites, in the structure's order.", "The polarisation is averaged over about 0.1 eV.", "r²SCAN leaves the 4f electron of trivalent Ce at the Fermi level, which can make an insulator a metal. A partly filled 4f shell has several states in r²SCAN, and a calculation can end in one that is up to 0.1 eV per atom above the lowest.", "r²SCAN can give a metal moments that are too large, or that the real one lacks, and can choose the wrong order.", "The moment on Ce is the spin alone, without the orbital moment, which opposes the spin and is usually larger."], "caution": "Some of these results are doubtful; see the notes after them.", "values": {"magnetic_order": "ferromagnetic", "kind_of_order_is_decided_in_this_method": false, "net_moment_μB_per_formula_unit": 4.0, "magnetisation_T": 0.18, "site_moments_μB": {"Ce1": 0.79, "Ce2": 0.86, "Ti": 0.29}, "spin_polarisation_at_fermi_level_percent": 100, "whole_band_gap_of_the_insulating_spin_eV": 2.0, "list_of_orders": [{"order": "spins opposed in all of the Ti–Ti pairs at 3.79 Å, none of the Ce2–Ce2 pairs at 3.70 Å, half of the Ce1–Ce2 pairs at 3.84 Å and none at 3.88 Å", "energy_meV_per_magnetic_atom": -3.0}, {"order": "spins opposed in all of the Ti–Ti pairs at 3.79 Å, none of the Ce2–Ce2 pairs at 3.70 Å, half of the Ce1–Ce2 pairs at 3.84 Å and all at 3.88 Å", "energy_meV_per_magnetic_atom": -2.6}, {"order": "spins opposed in all of the Ti–Ti pairs at 3.79 Å, all of the Ce2–Ce2 pairs at 3.70 Å, half of the Ce1–Ce2 pairs at 3.84 Å and none at 3.88 Å", "energy_meV_per_magnetic_atom": -1.0}, {"order": "parallel spins", "energy_meV_per_magnetic_atom": 0}]}, "structure": {"cell": {"a": 15.923, "b": 3.791, "c": 9.76, "beta": 118.95}, "sites": [["Ce", "4i", 0.2249, 0, 0.3168], ["Ce", "4i", 0.4818, 0, 0.6732], ["Ti", "2a", 0, 0, 0], ["O", "4i", 0.0463, 0, 0.2205], ["O", "4i", 0.318, 0, 0.5913], ["S", "4i", 0.1164, 0, 0.6246], ["S", "4i", 0.3847, 0, 0.9731]], "relaxed_in": "r²SCAN", "starting_structure": "a calculated one, made by putting other elements into a structure from the Materials Project or the Crystallography Open Database and relaxing it with the learned potential PET-OMat"}, "ground_state": {"method": "r²SCAN", "program": "dft", "energy_above_hull_meV_per_atom": 32}, "notes_on_the_results": {"notes": ["By their coarse meshes of k-points, the list's energies can be several meV off.", "The magnetic order is undecided, since the lowest states are too close to rank with confidence. One of them has opposed spins and no net moment, and the values are for another.", "This is the lowest state found from 30 collinear starts. The list's distances and energies, per Ce, are from rougher runs with fewer k-points, on the structure relaxed from parallel spins. With the full k-points, and relaxed only where that promised a gain, the best other state lies 0.6 meV per Ce higher. The list leaves out further states, from −0.8 up.", "It is a half-metal, with its gap in the minority spin."]}}